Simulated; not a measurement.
{"formula": "CaBi3O6", "space_group": "R-3", "property": "Seebeck coefficient against doping and temperature", "of": {"carriers": "holes"}, "method": {"name": "Boltzmann equation at a constant relaxation time, on r²SCAN's bands with spin–orbit coupling", "program": "The DFT code and BoltzTraP2 26.3.1", "known_error": "In our tests on six undoped semimetals at 300 K, it had the wrong sign in four, and missed the measured coefficients by 9 to 177 μV/K. In later tests with the DFT code on ScAs and WSi₂, whose bands overlap by over 1 eV, it had the right signs, and missed their small coefficients by up to 7 μV/K. Our only test on a doped crystal whose bands overlap by over 0.1 eV in r²SCAN was Cu₃SbSe₄, which is really a semiconductor, and there it missed measured coefficients by up to 340 μV/K."}, "notes": ["Each mass is that of one parabolic band with as many holes and the same conductivity or Seebeck coefficient. Those are of the holes alone, and count the undoped crystal's own among them.", "The values without an axis are for grains of all orientations side by side.", "While one sign of carrier conducts, the coefficient depends on how the relaxation time changes with energy, and not on its length. The second set of values has scattering in proportion to the density of states, which in doped crystals missed measurements by more, nearly always falling short, and sometimes had the wrong sign. Among undoped semimetals it had the measured sign in CoSi, NbP, NbAs, TaAs and ScAs, but on r²SCAN's bands not in Fe₂VAl.", "Doping only moves the Fermi level in the static crystal's bands, which is crude at 10²¹ per cm³. Phonon drag and polarons are left out, and whether the crystal can be so doped or so heated isn't calculated."], "caution": "Some of these results are doubtful; see the notes after them.", "structure": {"cell": {"a": 9.705, "c": 11.803}, "sites": [["Ca", "3a", 0, 0, 0], ["Ca", "3b", 0, 0, 0.5], ["Bi", "18f", 0.0282, 0.2637, 0.2153], ["O", "18f", -0.0282, 0.2011, 0.4008], ["O", "18f", 0.0395, 0.1889, 0.8619]], "relaxed_in": "r²SCAN", "starting_structure": "a calculated one from the Alexandria database"}, "values": {"net_doping_per_cm3": [1e+18, 1e+19, 1e+20, 1e+21], "seebeck_coefficient_microvolt_per_K": {"300 K": [10, 10, 9, 4], "600 K": [16, 16, 15, 3], "900 K": [20, 20, 18, 3]}, "seebeck_coefficient_with_scattering_by_density_of_states_microvolt_per_K": {"300 K": [11, 11, 11, 6], "600 K": [19, 19, 18, 5], "900 K": [23, 23, 21, 5]}, "seebeck_coefficient_by_axis_microvolt_per_K": {"a": {"300 K": [13, 13, 13, 10], "600 K": [25, 25, 24, 16], "900 K": [34, 34, 33, 22]}, "c": {"300 K": [10, 9, 9, 4], "600 K": [15, 15, 14, 2], "900 K": [18, 18, 17, 1]}}, "conductivity_over_relaxation_time_1e18_per_ohm_m_s": {"300 K": [150, 150, 150, 160], "600 K": [140, 140, 150, 150], "900 K": [140, 140, 140, 140]}, "conductivity_over_relaxation_time_by_axis_1e18_per_ohm_m_s": {"a": {"300 K": [21, 21, 21, 23], "600 K": [21, 21, 21, 23], "900 K": [20, 20, 20, 22]}, "c": {"300 K": [400, 400, 410, 430], "600 K": [390, 390, 390, 410], "900 K": [370, 370, 370, 380]}}, "undoped_seebeck_coefficient_microvolt_per_K": {"300 K": 10, "600 K": 16, "900 K": 20}, "undoped_seebeck_coefficient_with_scattering_by_density_of_states_microvolt_per_K": {"300 K": 11, "600 K": 19, "900 K": 23}, "undoped_seebeck_coefficient_by_axis_microvolt_per_K": {"a": {"300 K": 13, "600 K": 25, "900 K": 34}, "c": {"300 K": 10, "600 K": 15, "900 K": 18}}, "undoped_conductivity_over_relaxation_time_1e18_per_ohm_m_s": {"300 K": 150, "600 K": 140, "900 K": 140}, "undoped_conductivity_over_relaxation_time_by_axis_1e18_per_ohm_m_s": {"a": {"300 K": 21, "600 K": 21, "900 K": 20}, "c": {"300 K": 400, "600 K": 390, "900 K": 370}}, "undoped_carriers_of_each_sign_per_cm3": {"300 K": 2e+21, "600 K": 2e+21, "900 K": 2.1e+21}, "fermi_level_below_the_valence_band_top_eV": {"300 K": [0.37, 0.37, 0.37, 0.43], "600 K": [0.37, 0.37, 0.37, 0.43], "900 K": [0.37, 0.37, 0.37, 0.43]}, "conductivity_mass_in_electron_masses": {"300 K": [0.96, 0.96, 0.97, 1.0], "600 K": [0.99, 0.99, 0.99, 1.1], "900 K": [1.0, 1.0, 1.0, 1.1]}, "seebeck_mass_in_electron_masses": {"300 K": [1.0, 1.0, 1.0, 0.9], "600 K": [0.99, 0.99, 0.97, 0.79], "900 K": [0.94, 0.93, 0.92, 0.77]}, "highest_power_factor_over_relaxation_time_1e10_W_per_m_K2_s": {"300 K": 1.4, "600 K": 3.7, "900 K": 5.4}, "doping_at_that_power_factor_per_cm3": {"300 K": 1e+17, "600 K": 1e+17, "900 K": 1e+17}, "seebeck_coefficient_at_that_power_factor_microvolt_per_K": {"300 K": 10, "600 K": 16, "900 K": 20}, "overlap_of_these_bands_eV": 0.72}, "ground_state": {"method": "r²SCAN", "program": "dft", "energy_above_hull_meV_per_atom": 93, "magnetic_order": "none"}, "notes_on_the_results": {"notes": ["The undoped crystal's own electrons and holes change the coefficient by 10 μV/K or more up to 10²¹ per cm³ at 300 K, up to 10²¹ at 600 K and up to 10²¹ at 900 K, and the second set's often at heavier doping and lower temperature too. Those values hang on the overlap, and on giving electrons and holes the same relaxation time. r²SCAN can close a real gap. HSE06 gives these bands no gap.", "The bands have an overlap of 0.72 eV, against an overlap of 0.71 eV without spin–orbit coupling. A narrow gap or an overlap can change much with the method, and these results with it.", "Within 0.3 eV of their top, the valence bands have maxima at a point near k = (0.02, 0, 0.47) (2 valleys). Here k is in the reciprocal axes of the conventional cell. Valleys with a barrier of under 15 meV between them count as one.", "BoltzTraP2 interpolated the bands from 725 k-points that symmetry leaves distinct, and misses further points in and around the overlap by about 6 meV.", "If the real crystal has a gap, even HSE06 may leave it too narrow or closed, since the structure was relaxed without one, which can move the bonds that set it.", "The undoped values hang on the overlap, and the coefficient above all on the assumption that electrons and holes have the same relaxation time.", "The highest power factor is sought among the dopings of 10¹⁷ to 10²¹ per cm³ that give the coefficient the carriers' own sign, and leave the Fermi level within 0.5 eV of the overlap. At 300, 600 and 900 K it is still rising at one of those limits. At 300, 600 and 900 K its coefficient is under 100 μV/K in size, so the carriers' own conduction of heat would leave a poor thermoelectric.", "The remaining notes are on the crystal's structure and ground state.", "By the formula's charges, its Bi has a partly filled s shell, so in the real crystal those ions may split into two valences and open a gap. In our tests BaBiO₃, SrBiO₃ and BiO₂ were metals with one Bi site, but had gaps in lower forms with two."]}, "run_times": {"this_property": ["r²SCAN+SOC single point with band energies, 6 runs (20 atoms, 196 k-points): from 41 s (bands at 26 k-points) to 1.9 min (bands at 180 k-points) on 16 vCPUs (AMD EPYC), summing to 8.4 min.", "BoltzTraP2, band interpolation and Boltzmann transport (20 atoms, 6 bands, 725 irreducible k-points): 13 s on 4 vCPUs (AMD EPYC).", "BoltzTraP2, band interpolation and search for valleys (20 atoms, 6 bands, 725 irreducible k-points): 11 s on 4 vCPUs (AMD EPYC).", "Together these used 2.3 vCPU-hours."]}}